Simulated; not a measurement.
{"formula": "Ca4Ni3C4N", "space_group": "C2/m", "property": "magnetic ground state among collinear orders", "method": {"name": "r²SCAN", "program": "dft", "known_error": "On metals of V to Ni other than oxides and halides in our tests, it told rightly whether a magnet has a net moment or is an antiferromagnet in 82 of 96, made strong magnets' net moments 14% too large on average, and gave moments to 13 of 22 that have no magnetic order. Its competing phases and elements may have used any of our builds. Put on one zero, their energies agreed within 0.13 meV per atom in nine of ten, but about one magnetic run in fifty ended in another state."}, "notes": ["The moments are spins alone, and a site's is that within a sphere whose radius is about 0.4 of its atom's shortest bond.", "A label such as Ni1 counts that element's sites, in the structure's order.", "Plain r²SCAN's moments in the antiferromagnetic metals that we tested were about right where the measured ones are large, but 1 to 2 μB too high where those are about 2 μB or less. Plain r²SCAN also gives moments, small or large, to many metals that have no magnetic order."], "caution": "Some of these results are doubtful; see the notes after them.", "values": {"magnetic_order": "antiferromagnetic", "kind_of_order_is_decided_in_this_method": false, "net_moment_μB_per_formula_unit": 0.0, "site_moments_μB": {"Ni1": [0.23, -0.23], "Ni2": [0.04, -0.04], "N": [0.04, -0.04]}, "list_of_orders": [{"order": "the ground state's order (spins opposed in all of the Ni1–Ni1 pairs at 5.80 Å and none at 9.33 Å)", "energy_meV_per_magnetic_atom": -1.4}, {"order": "spins opposed in none of the Ni1–Ni1 pairs at 5.80 Å and all at 9.33 Å", "energy_meV_per_magnetic_atom": -0.8}, {"order": "parallel spins", "energy_meV_per_magnetic_atom": 0}, {"order": "spins opposed in all of the Ni1–Ni1 pairs at 5.80 Å and all at 9.33 Å", "energy_meV_per_magnetic_atom": 0.7}]}, "structure": {"cell": {"a": 10.985, "b": 3.724, "c": 9.769, "beta": 113.02}, "sites": [["Ca", "4i", 0.1003, 0, 0.4014], ["Ca", "4i", 0.2603, 0, 0.8383], ["Ni", "2a", 0, 0, 0], ["Ni", "4i", 0.4561, 0, 0.1598], ["C", "4i", 0.3269, 0, 0.386], ["C", "4i", 0.3964, 0, 0.3049], ["N", "2b", 0, 0.5, 0]], "relaxed_in": "r²SCAN", "starting_structure": "a calculated one, made by putting other elements into a structure from the Materials Project or the Crystallography Open Database and relaxing it with the learned potential PET-OMat"}, "ground_state": {"method": "r²SCAN", "program": "dft", "energy_above_hull_meV_per_atom": 53}, "notes_on_the_results": {"notes": ["By their coarse meshes of k-points, the list's energies can be several meV off.", "The magnetic order is undecided, since the lowest states are too close to rank with confidence. One of them has a net moment of 0.3 μB per formula unit, and the values are for another. Spins are parallel out to 3.72 Å, and opposed in all of the Ni1–Ni1 pairs at 5.80 Å and in none at 7.45 Å. The pairs that N bridges at over 140° are Ni–N–Ni at 3.72 Å (180°), all parallel. DFT often gives a metal weak moments that the real one lacks, so this one's may not be real.", "This is the lowest state found from seven collinear starts. The list's distances and energies, per magnetic atom, are from rougher runs with fewer k-points, on the structure relaxed from parallel spins. With the full k-points, and relaxed only where that promised a gain, this state lies 1.1 meV per magnetic atom below parallel spins. Relaxing this order promised next to no gain, so its structure is the one to which the parallel start relaxed. The list leaves out the state without moments, which lies at +6.1. The atoms that count as magnetic here are 1/3 of the Ni."]}}